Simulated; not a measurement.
{"material": "amorphous SiO₂/largely crystalline HfO₂ with an oxide layer of 50% Al and 50% Mg", "family": "dipole layers between amorphous silica and largely crystalline hafnia", "design": {"dopant": "Al", "codopant": "Mg", "share": 50}, "added_cations_1e14_per_cm2": {"Al": 3.63, "Mg": 3.63}, "method": "Learned potentials made this structure. NEP89 quenched the two films, and PET-MAD relaxed them, and then, with every mass set to 25 u, melted the middle of the stack at 5000 K, held it at 3200 K for 4.5 ps, cooled it to 1400 K in 9 ps and then to 100 K, and relaxed it. r²SCAN at 500 eV (PAW, Γ point, dipole correction) then relaxed it for up to 12 steps, towards 0.12 eV/Å. Atoms tagged 0 stayed where the potentials put them, and those tagged 2 moved as one body. The undoped stacks' and crystalline oxides' values were calculated beforehand in the DFT code, with the same PAW files. A threshold shift is the vacuum step of a blank, which is the same stack with a layer of HfO₂, less this stack's.", "check_against_measurements": "This method missed its check: for six elements, differences between mean shifts were 0.32 V off, where 0.25 was allowed and predicting no change gives 0.44. That supports a large change's direction, and not its size. The other quantities are unchecked. Measured with Al alone, in other stacks: +40 mV for each 10¹⁴/cm² (Suarez-Segovia et al., IEEE Electron Device Letters), and +0.12 V for 0.56 nm of its oxide (Zheng et al., IEEE Transactions on Electron Devices, 2022).", "limits": "There is no silicon channel, gate metal or fixed charge, and the layer was put at the interface by hand. The potentials have no explicit long-range electrostatics. PET-MAD's energies favour large dipoles more than r²SCAN's do, so it probably exaggerates differences between layers. The slab's free faces can set its gap. The melt's height is fixed by an assumed volume for each oxide, which the added thickness mostly repeats.", "note": "This is one small glass. Its step scatters from glass to glass by 0.6 to 1.2 V, depending on the layer, so only the mean of many is a prediction. A state's shares are as the DFT code divides it among the atoms, and another division would give other shares.", "zero_of_the_shifts": "The blank only adds HfO₂ to HfO₂, which should shift nothing, yet its vacuum step lies 0.26 ± 0.05 V from that of the stack with no layer, for an unknown cause. So the zero of these shifts is unsure by about that much, and those from the blank were mostly more negative than the measured ones.", "threshold_shift_of_all_cells_V": {"mean": -0.264, "standard_error": 0.083, "cells": 128, "mean_from_the_stack_with_no_layer": 0.0}, "r2SCAN": {"vacuum_step_hafnia_less_silica_eV": -1.601, "slab_gap_eV": 3.068, "highest_filled_state_shares": {"Si": 0.04, "O": 0.94, "Hf": 0.0, "Al": 0.0, "Mg": 0.01}, "lowest_empty_state_shares": {"Si": 0.0, "O": 0.4, "Hf": 0.6, "Al": 0.0, "Mg": 0.0}, "threshold_shift_V": -0.316, "largest_force_left_eV_per_angstrom": 0.098, "dopants": {"Al": {"effective_coordination_number": 4.03, "oxygen_bond_angstrom": 1.791, "share_of_its_oxygens_on_Si": 0.43, "share_of_its_oxygens_on_Hf": 0.5}, "Mg": {"effective_coordination_number": 4.25, "oxygen_bond_angstrom": 2.012, "share_of_its_oxygens_on_Si": 0.93, "share_of_its_oxygens_on_Hf": 0.07}}, "Si_O_Si_bridges": 39, "oxygens_on_one_Si": 18, "O_O_bonds": 0}, "structure_from_the_learned_potentials": {"cell_angstrom": [10.5, 10.5, 28.0], "elements": "Si Si O O Si O Si O O O O O Si O O O Si O O O O Si O O Si O O O O O Si O O O O O O Si O O Si O O O Si O O O O O O Si O Si O O O Si O Si Si O Si Si Si Si Si O Si O Si O O O O Hf O Hf O O Hf O O Hf Hf Hf O Hf Hf O Hf O O O O O O O O Hf Hf O O O Hf Hf O Hf O O O O O Hf O O Hf Hf O O O Hf O O O O O Hf O O O Hf Hf O O O O Hf Hf Hf O O O O O O Al Mg Al Mg O O O Mg O O Al Mg O O O Al", "tags": "111011001010100101001111001110011000111011100111001000000111101000000110222122221111121121111222212122212212221121122211112111211122212211212121111111111111111111", "positions_angstrom": [[9.725, 7.659, 13.959], [2.862, 3.891, 13.515], [9.573, 6.902, 9.988], [8.092, 8.083, 7.6], [0.239, 2.927, 8.916], [9.386, 5.632, 17.382], [3.524, 4.917, 7.626], [3.116, 3.634, 6.681], [4.252, 9.334, 10.662], [4.098, 6.416, 5.134], [3.256, 1.218, 10.5], [0.769, 2.7, 5.705], [0.435, 0.46, 10.781], [2.774, 8.664, 6.104], [2.64, 6.227, 7.267], [7.815, 1.458, 9.364], [5.498, 5.743, 5.766], [0.082, 4.451, 9.513], [1.29, 6.825, 5.178], [4.812, 10.078, 5.698], [1.515, 10.017, 9.956], [7.283, 3.542, 11.581], [0.062, 8.746, 13.167], [6.777, 10.15, 11.065], [6.309, 0.128, 5.892], [5.06, 5.32, 7.273], [10.285, 0.209, 15.13], [6.116, 3.849, 10.572], [3.733, 4.522, 9.139], [6.863, 2.955, 7.335], [2.055, 2.389, 6.661], [5.204, 2.23, 8.905], [4.828, 0.401, 12.762], [10.346, 6.828, 7.519], [1.585, 2.335, 8.219], [8.13, 5.674, 8.613], [3.076, 3.322, 12.073], [7.959, 0.715, 10.822], [7.855, 2.03, 11.808], [6.619, 6.899, 5.71], [2.755, 2.076, 15.949], [0.07, 1.926, 10.134], [8.561, 3.992, 14.819], [3.594, 10.123, 8.133], [2.75, 7.057, 5.873], [8.614, 4.474, 11.167], [9.402, 6.318, 13.217], [5.899, 8.447, 12.856], [6.418, 1.572, 5.133], [9.166, 7.465, 5.278], [1.433, 4.634, 14.011], [3.431, 10.082, 6.527], [10.021, 4.987, 5.768], [7.791, 7.989, 5.993], [2.642, 0.963, 6.163], [6.151, 4.342, 5.159], [6.517, 0.387, 7.477], [6.619, 7.916, 14.203], [9.381, 10.406, 10.887], [3.2, 10.297, 9.779], [5.38, 9.742, 11.864], [9.66, 3.036, 7.688], [9.235, 5.273, 9.928], [9.029, 7.041, 8.44], [10.364, 6.546, 5.908], [6.956, 3.012, 5.702], [6.589, 1.735, 8.363], [8.534, 3.008, 5.306], [9.867, 3.431, 6.113], [3.868, 4.969, 14.188], [7.095, 4.724, 14.384], [7.341, 9.453, 5.44], [5.966, 7.465, 22.861], [8.359, 9.214, 20.854], [3.159, 0.464, 22.808], [5.547, 4.012, 17.432], [5.638, 2.215, 21.05], [9.776, 0.461, 21.339], [5.966, 0.465, 22.861], [3.109, 9.216, 20.852], [0.168, 7.407, 17.41], [6.647, 2.342, 17.244], [1.698, 3.887, 18.855], [3.006, 2.149, 18.789], [0.098, 3.959, 17.601], [7.11, 9.214, 22.438], [2.854, 7.791, 15.092], [7.956, 2.205, 18.799], [4.524, 7.465, 21.334], [3.854, 8.905, 17.179], [2.73, 9.381, 18.74], [3.708, 2.988, 16.926], [2.877, 2.464, 14.402], [5.638, 5.714, 21.049], [3.108, 2.216, 20.852], [0.717, 0.461, 22.864], [3.108, 5.718, 20.852], [5.966, 8.329, 15.62], [8.407, 3.966, 22.813], [7.941, 5.873, 18.739], [1.862, 5.712, 22.439], [5.966, 3.966, 22.863], [0.387, 9.213, 21.051], [6.906, 7.786, 18.605], [7.111, 5.714, 22.439], [1.862, 2.212, 22.439], [8.954, 9.582, 16.978], [7.111, 2.214, 22.44], [0.716, 3.963, 22.867], [3.157, 3.964, 22.807], [3.967, 5.832, 16.993], [4.274, 7.307, 19.199], [8.358, 2.216, 20.855], [5.319, 7.485, 17.344], [1.718, 7.438, 18.824], [3.158, 7.465, 22.81], [9.774, 7.462, 21.339], [4.525, 3.966, 21.335], [4.077, 0.478, 19.24], [9.523, 3.83, 19.248], [6.977, 4.062, 19.001], [2.828, 5.718, 18.756], [0.386, 5.712, 21.052], [6.233, 3.844, 15.442], [9.219, 2.35, 17.083], [9.449, 7.576, 19.096], [0.386, 2.213, 21.054], [2.61, 5.971, 15.344], [4.27, 3.99, 19.17], [9.538, 0.52, 19.085], [0.718, 7.462, 22.864], [1.863, 9.211, 22.438], [9.774, 3.962, 21.34], [1.582, 0.685, 18.742], [8.408, 7.465, 22.814], [8.408, 0.463, 22.812], [6.513, 5.782, 17.257], [8.053, 9.44, 18.818], [4.526, 0.466, 21.336], [0.126, 0.532, 17.24], [5.637, 9.215, 21.048], [6.944, 0.473, 19.032], [8.358, 5.716, 20.854], [3.079, 0.616, 16.476], [0.97, 0.765, 12.292], [1.228, 2.375, 16.584], [0.772, 10.215, 13.708], [5.825, 4.246, 8.772], [8.6, 10.113, 15.26], [4.06, 2.972, 10.375], [8.224, 8.564, 14.32], [2.405, 10.241, 14.203], [7.641, 0.981, 15.027], [3.063, 1.129, 12.601], [6.85, 6.308, 14.327], [1.216, 9.26, 17.123], [2.91, 9.472, 15.681], [10.015, 4.613, 13.593], [1.37, 5.638, 17.015], [10.378, 7.402, 15.439], [6.761, 4.115, 12.964], [7.676, 2.528, 15.742]]}, "structure_after_r2SCAN": {"cell_angstrom": [10.5, 10.5, 28.0], "elements": "Si Si O O Si O Si O O O O O Si O O O Si O O O O Si O O Si O O O O O Si O O O O O O Si O O Si O O O Si O O O O O O Si O Si O O O Si O Si Si O Si Si Si Si Si O Si O Si O O O O Hf O Hf O O Hf O O Hf Hf Hf O Hf Hf O Hf O O O O O O O O Hf Hf O O O Hf Hf O Hf O O O O O Hf O O Hf Hf O O O Hf O O O O O Hf O O O Hf Hf O O O O Hf Hf Hf O O O O O O Al Mg Al Mg O O O Mg O O Al Mg O O O Al", "tags": "111011001010100101001111001110011000111011100111001000000111101000000110222122221111121121111222212122212212221121122211112111211122212211212121111111111111111111", "positions_angstrom": [[9.592, 7.908, 13.95], [2.751, 4.088, 13.474], [9.568, 6.93, 9.987], [8.092, 8.083, 7.6], [0.245, 2.96, 8.898], [9.222, 5.942, 17.378], [3.524, 4.917, 7.626], [3.116, 3.634, 6.681], [4.207, 9.451, 10.672], [4.098, 6.416, 5.134], [3.177, 1.311, 10.466], [0.769, 2.7, 5.705], [0.398, 0.527, 10.768], [2.774, 8.664, 6.104], [2.64, 6.227, 7.267], [7.839, 1.506, 9.349], [5.498, 5.743, 5.766], [0.079, 4.482, 9.5], [1.29, 6.825, 5.178], [4.812, 10.078, 5.698], [1.474, 10.075, 9.948], [7.302, 3.645, 11.604], [-0.051, 8.986, 13.173], [6.736, 10.28, 11.063], [6.309, 0.128, 5.892], [5.06, 5.32, 7.273], [10.211, 0.47, 15.1], [6.176, 3.946, 10.558], [3.744, 4.534, 9.137], [6.863, 2.955, 7.335], [2.055, 2.389, 6.661], [5.231, 2.232, 8.966], [4.792, 0.625, 12.702], [10.346, 6.828, 7.519], [1.585, 2.335, 8.219], [8.13, 5.674, 8.613], [3.06, 3.467, 12.066], [7.945, 0.809, 10.823], [7.853, 2.124, 11.814], [6.619, 6.899, 5.71], [2.586, 2.349, 15.944], [0.027, 1.975, 10.111], [8.501, 4.259, 14.817], [3.594, 10.123, 8.133], [2.75, 7.057, 5.873], [8.677, 4.557, 11.249], [9.271, 6.578, 13.192], [5.79, 8.636, 12.85], [6.418, 1.572, 5.133], [9.166, 7.465, 5.278], [1.312, 4.85, 13.913], [3.431, 10.082, 6.527], [10.021, 4.987, 5.768], [7.791, 7.989, 5.993], [2.642, 0.963, 6.163], [6.151, 4.342, 5.159], [6.517, 0.387, 7.477], [6.516, 8.141, 14.195], [9.349, 10.473, 10.908], [3.153, 10.377, 9.76], [5.323, 9.922, 11.844], [9.66, 3.036, 7.688], [9.242, 5.303, 9.935], [9.029, 7.041, 8.44], [10.364, 6.546, 5.908], [6.956, 3.012, 5.702], [6.589, 1.735, 8.363], [8.534, 3.008, 5.306], [9.867, 3.431, 6.113], [3.746, 5.156, 14.187], [7.034, 4.959, 14.36], [7.341, 9.453, 5.44], [5.786, 7.791, 22.84], [8.179, 9.54, 20.833], [2.979, 0.79, 22.788], [5.412, 4.28, 17.411], [5.457, 2.541, 21.03], [9.596, 0.787, 21.319], [5.786, 0.791, 22.841], [2.929, 9.542, 20.831], [0.023, 7.69, 17.402], [6.504, 2.601, 17.224], [1.52, 4.204, 18.845], [2.804, 2.471, 18.779], [-0.074, 4.271, 17.577], [6.93, 9.54, 22.418], [2.689, 8.007, 15.141], [7.797, 2.486, 18.779], [4.344, 7.791, 21.314], [3.723, 9.208, 17.166], [2.578, 9.705, 18.709], [3.575, 3.233, 16.906], [2.71, 2.68, 14.392], [5.457, 6.04, 21.028], [2.928, 2.542, 20.832], [0.537, 0.788, 22.844], [2.928, 6.044, 20.832], [5.83, 8.556, 15.593], [8.227, 4.292, 22.793], [7.774, 6.172, 18.72], [1.682, 6.038, 22.419], [5.786, 4.292, 22.842], [0.207, 9.539, 21.031], [6.747, 8.094, 18.569], [6.931, 6.04, 22.419], [1.682, 2.538, 22.419], [8.805, 9.918, 16.945], [6.931, 2.54, 22.419], [0.536, 4.289, 22.847], [2.977, 4.291, 22.787], [3.82, 6.093, 16.968], [4.12, 7.602, 19.176], [8.178, 2.542, 20.834], [5.164, 7.752, 17.324], [1.567, 7.725, 18.802], [2.978, 7.791, 22.79], [9.594, 7.788, 21.319], [4.345, 4.292, 21.315], [3.896, 0.807, 19.214], [9.354, 4.144, 19.224], [6.814, 4.346, 18.982], [2.68, 6.014, 18.733], [0.206, 6.039, 21.032], [6.155, 4.124, 15.435], [9.072, 2.636, 17.063], [9.287, 7.896, 19.081], [0.206, 2.539, 21.034], [2.469, 6.181, 15.31], [4.103, 4.302, 19.15], [9.374, 0.824, 19.069], [0.538, 7.788, 22.844], [1.683, 9.537, 22.418], [9.594, 4.288, 21.32], [1.401, 0.995, 18.745], [8.227, 7.791, 22.793], [8.228, 0.789, 22.791], [6.356, 6.062, 17.253], [7.9, 9.741, 18.789], [4.346, 0.792, 21.316], [-0.009, 0.828, 17.218], [5.456, 9.542, 21.028], [6.785, 0.764, 19.038], [8.178, 6.043, 20.834], [2.796, 0.864, 16.461], [0.936, 0.908, 12.254], [1.082, 2.703, 16.593], [0.707, 10.43, 13.697], [5.843, 4.269, 8.76], [8.502, 10.398, 15.213], [4.066, 3.032, 10.385], [8.102, 8.819, 14.309], [2.356, 10.419, 14.15], [7.553, 1.266, 14.982], [2.999, 1.287, 12.572], [6.752, 6.535, 14.292], [1.056, 9.537, 17.139], [2.778, 9.707, 15.671], [9.894, 4.851, 13.471], [1.217, 5.911, 16.978], [10.215, 7.673, 15.44], [6.746, 4.268, 12.961], [7.561, 2.794, 15.735]]}, "run_times": ["melt and quench of 2 cells with the learned potential PET-MAD, 64 runs (162 atoms): 2,383 to 5,736 s each on 4 vCPUs (AMD EPYC, Intel Xeon).", "r²SCAN relaxation, 128 runs (162 atoms): 90 to 1,083 s each on 16 vCPUs (AMD EPYC, Intel Xeon).", "HSE06 single point, 4 runs (162 atoms): 473 to 665 s each on 16 vCPUs (AMD EPYC, Intel Xeon)."]}